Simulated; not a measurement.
{"formula": "Sr2RhCuAl4", "space_group": "Amm2", "property": "Bader charges", "method": {"name": "r²SCAN, with Bader's analysis of the density", "program": "our DFT code", "known_error": "In our tests on over 100 crystals, our DFT code's and VASP's mean charges of an element differed by 0.01 e in the median, and by about 0.3 e at most, in perchlorates, where our DFT code's match a calculation with all the electrons."}, "notes": ["Sites are numbered by element in the order of the structure's list, and are given only where an element's atoms differ by 0.05 e or more.", "A Bader charge is not an oxidation state: in a salt it's usually smaller, and in an alloy it also counts how the atoms share the space.", "Our own script averages the atoms' charges, and gives any maximum of the density on a bond between two like atoms of a non-metal or metalloid to those atoms.", "Electrons between the atoms, as in an electride, count as an atom's unless the density has a maximum there."], "values": {"mean_charges_e": {"Sr": 1.32, "Rh": -3.52, "Cu": -2.33, "Al": 0.8}, "charges_of_unlike_sites_e": {"Al1": 0.94, "Al2": 0.66}, "mean_basin_volumes_Å3": {"Sr": 20.5, "Rh": 36.0, "Cu": 27.4, "Al": 17.5}}, "structure": {"cell": {"a": 7.293, "b": 4.172, "c": 11.452}, "sites": [["Sr", "2a", 0, 0, 0], ["Sr", "2b", 0.5, 0, 0.0909], ["Rh", "2a", 0, 0, 0.2664], ["Cu", "2b", 0.5, 0, 0.8194], ["Al", "4c", 0.188, 0, 0.7291], ["Al", "4c", 0.3134, 0, 0.3639]], "relaxed_in": "r²SCAN", "starting_structure": "a calculated one from the Open Quantum Materials Database"}, "ground_state": {"method": "r²SCAN", "program": "our DFT code", "energy_above_hull_meV_per_atom": 7, "magnetic_order": "none"}, "run_times": {"this_property": ["Our DFT code, r²SCAN single point with Bader charges (8 atoms, 540 k-points): 40 s on 4 vCPUs (AMD EPYC)."]}}